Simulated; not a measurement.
{"formula": "SrCuAs2O7", "space_group": "P2_1/c", "property": "relaxed structure and formation energy", "method": {"name": "r²SCAN+U (U = 3 eV on Cu)", "program": "dft", "known_error": "On oxides, oxysalts and halides of mono- and divalent Cu in our tests, each left out of the fit of its elements' energies, it missed measured formation enthalpies by 0.02 eV per atom on average. Its competing phases and elements may have used one too. Put on one zero, their energies agreed within 0.13 meV per atom in nine of ten, but about one magnetic run in fifty ended in another state."}, "notes": ["A learned potential took the relaxation's first steps, and DFT finished it. No distortion of lower symmetry was looked for, except any that an order of spins or orbitals brings, so the crystal may be unstable against one.", "The hull is built from a list of measured and predicted phases of these elements, in the same method. Most of those were relaxed by a learned potential and then loosely by DFT, which in a few left the potential's cell as it was.", "The energies of the metals with a U, and of O₂, F₂ and Cl₂, each have a shift that is fitted to measured formation enthalpies.", "A label such as As1 counts that element's sites, in the structure's order.", "Our list of phases has no other structure of this formula, so none was compared.", "In our tests on ten oxides and oxychlorides of divalent Cu, the gap in r²SCAN with a U missed measured ones by 0.4 eV on average, and was from 1.0 too narrow to 0.4 too wide.", "r²SCAN+U can choose the wrong magnetic order, or give one to a crystal that really has none."], "caution": "Some of these results are doubtful; see the notes after them.", "structure": {"cell": {"a": 5.585, "b": 8.295, "c": 13.87, "beta": 111.88}, "sites": [["Sr", "4e", 0.0057, 0.1617, 0.2162], ["Cu", "4e", 0.3183, 0.6397, 0.6181], ["As", "4e", 0.3319, 0.187, 0.0066], ["As", "4e", 0.4053, 0.0293, 0.6574], ["O", "4e", 0.0975, 0.1628, 0.8917], ["O", "4e", 0.1599, 0.0509, 0.6959], ["O", "4e", 0.2779, 0.0961, 0.1059], ["O", "4e", 0.3147, 0.1055, 0.5316], ["O", "4e", 0.3259, 0.6264, 0.7655], ["O", "4e", 0.3593, 0.651, 0.4814], ["O", "4e", 0.4965, 0.1599, 0.3474]], "relaxed_in": "r²SCAN+U (U = 3 eV on Cu)", "before_relaxation": {"source": "a calculated one from the Materials Project", "space_group": "P2_1/c", "cell": {"a": 5.716, "b": 8.381, "c": 14.046, "beta": 111.76}, "sites": [["Sr", "4e", 0.0087, 0.1587, 0.2173], ["Cu", "4e", 0.325, 0.642, 0.6192], ["As", "4e", 0.3308, 0.1814, 0.0053], ["As", "4e", 0.404, 0.0332, 0.6571], ["O", "4e", 0.0987, 0.1593, 0.8895], ["O", "4e", 0.1582, 0.0537, 0.6953], ["O", "4e", 0.2783, 0.092, 0.1066], ["O", "4e", 0.3131, 0.1088, 0.5302], ["O", "4e", 0.3268, 0.6308, 0.7654], ["O", "4e", 0.3592, 0.6481, 0.482], ["O", "4e", 0.494, 0.1574, 0.3473]]}}, "values": {"formation_energy_eV_per_atom": -1.824, "energy_above_hull_meV_per_atom": 0, "band_gap_eV": 2.66, "gap_is_direct": true, "least_direct_gap_eV": 2.66, "density_g_per_cm3": 4.6, "volume_Å3_per_atom": 13.55, "magnetic_order": "antiferromagnetic", "kind_of_order_is_decided_in_this_method": true, "net_moment_μB_per_formula_unit": 0.0, "dimensions_of_bonding": 3, "is_polar": false, "nearest_neighbours_Å": {"As–O": 1.65, "Cu–O": 1.92, "Sr–O": 2.51}, "neighbours": {"Sr": "9 O at 2.51 to 3.03 Å", "Cu": "5 O (4 at 1.92 to 2.03 and 1 at 2.28 Å)", "As1 and As2": "4 O at 1.65 to 1.76 Å [AsO₄ tetrahedron, angles 103 to 119°]", "O1": "1 As at 1.65 Å, 1 Cu at 2.28 Å (As–O–Cu 119°) and 2 Sr at 2.72 and 3.03 Å", "O2": "1 As at 1.66 Å and 2 Sr at 2.51 and 2.59 Å", "O3, O6 and O7": "1 As at 1.67 to 1.70 Å, 1 Cu at 1.92 to 1.99 Å (As–O–Cu 113 to 132°) and 1 Sr at 2.59 to 2.74 Å", "O4": "2 As at 1.74 and 1.76 Å (122° apart)", "O5": "1 As at 1.69 Å, 1 Cu at 2.03 Å (As–O–Cu 110°) and 2 Sr at 2.63 and 2.91 Å"}, "shortest_distances_of_other_pairs_Å": {"Sr–Cu": 3.59}, "lowest_mixture_of_other_formulas": [{"formula": "SrAs2O6", "space_group": "P6_3/mcm", "share_of_atoms": 0.818, "formation_energy_eV_per_atom": -2.033, "structure_is_from": "the Materials Project"}, {"formula": "CuO", "space_group": "C2/c", "share_of_atoms": 0.182, "formation_energy_eV_per_atom": -0.813, "structure_is_from": "the Materials Project"}], "energy_above_that_mixture_meV_per_atom": -13}, "notes_on_the_results": {"notes": ["The formation energy is relative to fcc Sr (ferromagnetic in r²SCAN, unlike the real metal; the moments lower it by about 8 meV per atom), Cu's fitted energy, black As (not its usual form) and O₂'s fitted energy.", "The relaxed crystal is itself among the listed phases, one from the Materials Project, and the Materials Project or the COD lists a sample in its space group.", "Occupations of the d shells' natural orbitals, out of 1 for each spin, with U = 3 eV on Cu: Cu, majority 1.00 × 3, 0.99 × 2 and minority 1.00 × 3, 0.99, 0.30.", "The electrons with a U may settle in several states, and this is the lowest that a search found in this cell.", "The band gap is direct, at the zone-boundary point k = (0.5, 0.5, 0). The conduction bands are as low at the zone-boundary point k = (0.5, 0, 0), to within 0.01 eV. Here k is in the reciprocal axes of the conventional cell."]}, "run_times": {"relaxation_and_ground_state": ["The learned potential PET-MAD, first guess at the structure, which DFT may not use (44 atoms): 17 s on 4 vCPUs (AMD EPYC).", "r²SCAN+U single point, 22 runs (spin-polarised): from 17 s (44 atoms, 24 k-points, light settings) to 2.2 min (44 atoms, 72 k-points) on 16 vCPUs (AMD EPYC), summing to 14 min.", "r²SCAN+U single point (44 atoms, 16 k-points, light settings): 34 s on 4 vCPUs (AMD EPYC).", "r²SCAN+U search for the lowest filling of the orbitals, 2 runs (44 atoms, 6 k-points, spin-polarised, light settings): 85 s to 13 min each on 4 vCPUs (AMD EPYC).", "r²SCAN+U relaxation (44 atoms, 16 k-points, spin-polarised, 7 steps): 54 s on 16 vCPUs (AMD EPYC).", "r²SCAN+U single point with band energies, 2 runs (44 atoms, 72 k-points, spin-polarised): 93 s (bands at 10 k-points) and 2.9 min (bands at 56 k-points) on 16 vCPUs (AMD EPYC).", "Together these used 6.2 vCPU-hours."]}}